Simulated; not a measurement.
{"formula": "MnNbF6", "space_group": "Fm-3m", "property": "electric field gradients and quadrupole couplings", "method": {"name": "r²SCAN+U (U = 1.7 eV on Mn)", "program": "dft", "known_error": "In our tests on 74 crystals, none a known magnet or with a U, 83 quadrupole couplings lay typically 10% from the measured ones, but small ones can be far off, and in four salts with nearly degenerate d orbitals Fe's Mössbauer splittings were mostly 1.6 to 3 times too large."}, "notes": ["The gradients are for atoms at rest. Vzz is the tensor's principal value of largest size. A coupling is the size of eQVzz/h, for the isotope's tabulated quadrupole moment Q (Stone, IAEA, INDC(NDS)-0833, 2021).", "The remaining notes are on the crystal's structure and ground state.", "r²SCAN+U can choose the wrong magnetic order, or give one to a crystal that really has none."], "caution": "The crystal's structure or ground state is in some doubt; see the notes after the results.", "values": {"sites": {"Mn": {"Vzz_1e21_V_per_m2": 3.25, "asymmetry": 0.0, "isotope": "55Mn", "quadrupole_coupling_size_MHz": 26.0, "highest_NQR_line_MHz": 7.79}, "Nb": {"Vzz_1e21_V_per_m2": 12.2, "asymmetry": 0.0, "isotope": "93Nb", "quadrupole_coupling_size_MHz": 94.3, "highest_NQR_line_MHz": 15.7}, "F": {"Vzz_1e21_V_per_m2": 9.07, "asymmetry": 0.53, "Vzz_axis": "along ⟨100⟩ (along its bonds to Mn and Nb)"}}}, "structure": {"cell": {"a": 8.187}, "sites": [["Mn", "4a", 0, 0, 0], ["Nb", "4b", 0.5, 0.5, 0.5], ["F", "24e", 0.2576, 0, 0]], "relaxed_in": "r²SCAN+U (U = 1.7 eV on Mn)", "starting_structure": "a calculated one from the Materials Cloud three-dimensional crystals database, as copied in the data set Massive Atomic Diversity"}, "ground_state": {"method": "r²SCAN+U", "program": "dft", "energy_above_hull_meV_per_atom": 7, "magnetic_order": "antiferromagnetic"}, "notes_on_the_results": {"notes": ["By Löwdin's projections, F's p orbital along the axis of Vzz holds 1.81 electrons, and the two across it 1.92 each on average. These counts move charge from anions to cations, so they compare only between sites with like neighbours, and to about 0.03 electron. So small an imbalance says little about the gradient.", "The gradients are those of the magnetic state, whose order, uneven filling of the orbitals or slight distortion can give a site a gradient or an asymmetry that the structure's symmetry forbids. Where it makes a site's atoms differ, the largest is given. Vzz runs from +6.43 to +9.07 at F. An NQR line leaves out the hyperfine field of that order, which would split it.", "The remaining notes are on the crystal's structure and ground state.", "The crystal lies 7 meV per atom above another structure of this formula, a measured one (COD 1507759) in space group R-3.", "A distortion to a lower symmetry shifts atoms by up to 0.05 Å, which is averaged out in the structure that is given.", "The crystal has moments on Nb, which has no U, and in our tests on such compounds the gap in r²SCAN+U was typically a third of HSE06's."]}, "run_times": {"this_property": ["r²SCAN+U single point with electric field gradients (16 atoms, 150 k-points, spin-polarised): 52 s on 4 vCPUs (AMD EPYC).", "r²SCAN+U single point (16 atoms, 150 k-points, spin-polarised): 23 s on 4 vCPUs (AMD EPYC).", "Together these used 5.0 vCPU-minutes."]}}